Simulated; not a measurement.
{"formula": "Mg2TeSe", "space_group": "P3m1", "property": "phonon spectrum", "method": {"name": "harmonic phonons by finite displacements in r²SCAN+rVV10", "program": "The DFT code for the forces and phonopy 4.13 for the interpolation, with our own scripts for the force constants and sums", "known_error": "In our tests of r²SCAN on insulators without moments, the highest optical frequency at Γ, without any longitudinal shift, was typically 1.3% from the measured one (91 crystals) and the entropy at 298 K 1.2% (62), with nine in ten within about 6 and 4%, but one soft polar mode was 30% too low."}, "notes": ["The force constants are from frozen waves at 8 distinct wavevectors, on a superlattice that is at least 14 Å across.", "The LO–TO splitting is from Born charges and ε∞ found by perturbation theory with r²SCAN.", "The optical frequencies at Γ are without the shift of the longitudinal modes.", "The sums over the modes are given whether or not the crystal survives to each temperature, and leave out anharmonicity and thermal expansion.", "An instability between the calculated wavevectors could be missed, as could a weak one to a uniform strain.", "The Debye temperature is that of a Debye spectrum with the same mean frequency, and can lie far from the usual one, which rests on the sound waves.", "The dispersion's lines are in the reciprocal axes of the conventional cell, and run from Γ up to the wave that doubles the primitive cell. A point with * is interpolated, which is least sure for the lowest branches, and can make a real mode imaginary. At ζ = 0 the longitudinal modes have their shift for that direction.", "The values leave out spin–orbit coupling.", "The remaining notes are on the crystal's structure and ground state.", "The gap in r²SCAN+rVV10 is typically 20 to 30% too narrow, by our tests.", "With spin–orbit coupling a gap in r²SCAN+rVV10 is usually too narrow, so it needn't be nearer the real one than the gap without."], "caution": "The crystal's structure or ground state is in some doubt; see the notes after the results.", "values": {"has_imaginary_modes": false, "highest_frequency_cm-1": 327, "optical_frequencies_at_gamma_cm-1": [49, 49, 144, 238, 247, 247, 259, 259, 299], "highest_longitudinal_frequency_at_gamma_cm-1": 327, "frequencies_at_zone_boundary_cm-1": {"A": [32, 32, 44, 44, 86, 110, 247, 247, 259, 259, 281, 323], "M": [42, 71, 75, 86, 131, 147, 228, 237, 258, 261, 289, 291], "L": [49, 51, 64, 76, 138, 154, 231, 237, 257, 261, 296, 307]}, "dispersion_cm-1": {"(ζ, 0, 0)": {"ζ = 0": [0, 0, 0, 49, 49, 144, 238, 247, 251, 259, 299, 313], "ζ = 1/8*": [20, 21, 45, 54, 69, 142, 235, 244, 255, 259, 294, 311], "ζ = 1/4": [35, 42, 65, 78, 100, 138, 230, 241, 258, 260, 286, 307], "ζ = 3/8*": [41, 60, 73, 88, 123, 142, 228, 238, 258, 261, 285, 299], "ζ = 1/2": [42, 71, 75, 86, 131, 147, 228, 237, 258, 261, 289, 291]}, "(ζ, ζ, 0)": {"ζ = 0": [0, 0, 0, 49, 49, 144, 238, 247, 251, 259, 299, 313], "ζ = 1/6*": [47, 49, 75, 82, 104, 138, 229, 243, 257, 264, 283, 301], "ζ = 1/4": [66, 67, 85, 98, 124, 140, 227, 240, 257, 264, 278, 288], "ζ = 1/3*": [74, 78, 81, 108, 129, 139, 227, 238, 256, 263, 274, 283], "ζ = 1/2": [42, 71, 75, 86, 131, 147, 228, 237, 258, 261, 289, 291]}, "(0, 0, ζ)": {"ζ = 0": [0, 0, 0, 49, 49, 145, 247, 247, 259, 259, 274, 327], "ζ = 1/8*": [11, 11, 26, 49, 49, 141, 247, 247, 259, 259, 275, 326], "ζ = 1/4*": [21, 21, 47, 47, 51, 133, 247, 247, 259, 259, 278, 325], "ζ = 3/8*": [29, 29, 45, 45, 73, 120, 247, 247, 259, 259, 280, 324], "ζ = 1/2": [32, 32, 44, 44, 86, 110, 247, 247, 259, 259, 281, 323]}}, "density_of_states": {"bin_width_cm-1": 20, "percent_of_modes": [0, 2, 12, 13, 6, 3, 9, 4, 0, 0, 0, 12, 14, 8, 12, 4, 0]}, "mean_frequency_cm-1": 174, "mean_frequency_by_element_cm-1": {"Mg": 236, "Te": 97, "Se": 128}, "debye_temperature_of_the_mean_frequency_K": 334, "widest_gap_cm-1": 73, "branch_groups": [{"branches": 6, "range_cm-1": [0, 154], "kinetic_energy_percent": {"Te": 44, "Se": 41, "Mg": 15}}, {"branches": 4, "range_cm-1": [227, 264], "kinetic_energy_percent": {"Mg": 81, "Se": 11}}, {"branches": 2, "range_cm-1": [274, 327], "kinetic_energy_percent": {"Mg": 92}}], "zero_point_energy_meV_per_atom": 32.4, "vibrational_free_energy_meV_per_atom": {"50 K": 31, "100 K": 26, "200 K": 5, "298 K": -26, "600 K": -165, "1000 K": -409}, "vibrational_entropy_J_per_K_mol_atoms": {"50 K": 5.5, "100 K": 13.4, "200 K": 26.3, "298 K": 35.2, "600 K": 52.0, "1000 K": 64.6}, "isochoric_heat_capacity_J_per_K_mol_atoms": {"50 K": 8.3, "100 K": 15.2, "200 K": 21.4, "298 K": 23.2, "600 K": 24.5, "1000 K": 24.8}, "isochoric_specific_heat_at_298_K_J_per_g_K": 0.363, "mean_on_site_force_constant_N_per_m": {"Mg": 87, "Te": 105, "Se": 98}, "rms_displacement_along_one_axis_at_298_K_Å": {"Mg": 0.134, "Te": 0.127, "Se": 0.119}, "rms_displacement_along_one_axis_at_0_K_Å": {"Mg": 0.063, "Te": 0.044, "Se": 0.047}, "rms_displacement_by_axis_at_298_K_Å": {"Mg": {"c": 0.136, "perpendicular to c": 0.133}, "Te": {"c": 0.126, "perpendicular to c": 0.128}, "Se": {"c": 0.121, "perpendicular to c": 0.118}}}, "structure": {"cell": {"a": 4.38, "c": 7.116}, "sites": [["Mg", "1a", 0, 0, 0], ["Mg", "1b", "1/3", "2/3", 0.4598], ["Te", "1a", 0, 0, 0.6073], ["Se", "1b", "1/3", "2/3", 0.0989]], "relaxed_in": "r²SCAN+rVV10", "starting_structure": "a calculated one from the Alexandria database"}, "ground_state": {"method": "r²SCAN+rVV10", "program": "dft", "energy_above_hull_meV_per_atom": 35, "magnetic_order": "none"}, "notes_on_the_results": {"notes": ["The zone's boundary is listed only where a wave doubles the cell. The softest mode there has 74% of its kinetic energy on Te and 16% on Mg, and moves the atoms mostly perpendicular to c.", "The remaining notes are on the crystal's structure and ground state.", "Another structure of this formula, one from Alexandria in space group I-42d, lies 12 meV per atom below the crystal."]}, "run_times": {"this_property": ["r²SCAN+rVV10 single point, 9 runs (4 atoms, 288 k-points): 11 to 24 s each on 4 vCPUs (AMD EPYC), summing to 2.8 min.", "r²SCAN+rVV10 single point, 48 runs: from 9 s (8 atoms, 144 k-points) to 39 s (16 atoms, 72 k-points) on 16 vCPUs (AMD EPYC), summing to 15 min.", "r²SCAN DFPT permittivity and Born charges with their ground state (4 atoms, 144 k-points, further k-points of its own for the field's response): 37 s on 4 vCPUs (AMD EPYC).", "phonopy, phonon spectrum and thermal properties from given force constants (4 atoms): 2 s on 4 vCPUs (AMD EPYC).", "phonopy, phonon density of states from given force constants (4 atoms): 2 s on 4 vCPUs (AMD EPYC).", "phonopy, phonon dispersion from given force constants (4 atoms): 2 s on 4 vCPUs (AMD EPYC).", "Together these used 4.1 vCPU-hours."]}}